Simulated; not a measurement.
{"formula": "Sc3GaCN", "space_group": "P-3m1", "property": "optical response and colour of a metal", "method": {"name": "r²SCAN", "program": "dft", "known_error": "In our tests on 21 metals, its reflectance near 633 nm missed the measured one by 4 percentage points in the median, but by 19 to 28 in copper, TiN and AuAl₂, and in an earlier test by 38 in VN."}, "notes": ["The spectrum is that of independent particles, without local fields or spin–orbit coupling. The free electrons' damping isn't calculated, but taken as 0.1 eV. The transitions between bands are smeared by 0.1 eV, and their lifetimes, which would smooth peaks and dips, are left out.", "A reflectance is a flat surface's at normal incidence, and the colour is that of its mirror reflection in daylight. They and ε are means over polarisations. The film is free-standing and has that mean ε, and the sunlight is AM1.5G. The sphere is far smaller than the wavelength, and a value for a range is a mean over photon energy. The dip is the lowest clear local minimum from 390 to 750 nm, and its place is only rough.", "These are the figures of the magnetic order that is given, and can change much with that order. The plasma energy and colour can be far off if the moments are false.", "The lowest plasmon is taken as the first energy at which ε₁ rises through zero with an ε₂ under 2, or under 5 if that zero is sharp. The strongest peak of energy loss can lie far higher. Over 8 eV ε₁ often grazes zero, so the plasmon can be many eV wide, and another zero could have counted. Its energy hasn't been tested against measurement."], "caution": "The crystal's structure or ground state is in some doubt; see the notes after the results.", "values": {"unscreened_plasma_energy_of_free_electrons_eV": 3.48, "least_unscreened_plasma_energy_over_polarisations_eV": 0.54, "polarisation_of_plasmon_and_onset": "across c", "lowest_plasmon_eV": 13.21, "interband_onset_eV": null, "reflectance_percent": {"450 nm": 34, "550 nm": 49, "633 nm": 51, "650 nm": 52}, "permittivity_at_633_nm": {"ε1": -0.2, "ε2": 13}, "dip_in_reflectance": {"wavelength_nm": 420, "reflectance_percent": 29}, "interband_ε2": {"0.5 eV": 53, "0.75 eV": 23, "1 eV": 14, "1.25 eV": 14, "1.5 eV": 12, "2 eV": 13, "3 eV": 6.9, "5 eV": 7.3}, "plasmonic_quality_−ε1/ε2_at_633_nm": 0.02, "colour_CIELAB": {"L*": 75, "a*": 0, "b*": 17, "C*": 17}, "sunlight_absorbed_by_an_opaque_piece_percent": 49, "daylight_through_a_10_nm_film_percent": 39, "width_of_hyperbolic_range_eV": 0.0, "absorption_of_a_small_sphere_in_water_um2_per_um3": {"400 to 700 nm": 24, "700 to 1350 nm": 7.0}, "mean_interband_ε2_from_800_to_2500_nm": 20}, "structure": {"cell": {"a": 3.244, "c": 19.821}, "sites": [["Sc", "1a", 0, 0, 0], ["Sc", "1b", 0, 0, 0.5], ["Sc", "2d", "1/3", "2/3", 0.1265], ["Sc", "2d", "1/3", "2/3", 0.3684], ["Ga", "2c", 0, 0, 0.2434], ["C", "2d", "1/3", "2/3", 0.5727], ["N", "2d", "1/3", "2/3", 0.9334]], "relaxed_in": "r²SCAN", "starting_structure": "a calculated one from the Open Quantum Materials Database"}, "ground_state": {"method": "r²SCAN", "program": "dft", "energy_above_hull_meV_per_atom": 115, "magnetic_order": "ferromagnetic", "kind_of_order_is_decided_in_this_method": false}, "notes_on_the_results": {"notes": ["The free electrons' plasma energy is 3.48 eV (4.2 across c and 0.5 along c). The plasmon is given for light polarised across c, where the crystal conducts best. That polarisation's ε₁ first rises through zero at 2.63 eV, but with an ε₂ of 6.6 that is too damped to count as a plasmon. The lowest zero that is sharp, or has little loss, is the plasmon at 13.21 eV.", "Up to 8 eV, the mean ε₂ of the transitions between bands has local peaks of 17 at 1.7 eV, 9.7 at 4.5 eV and 6.6 at 7.0 eV. For light polarised across c, the ε₂ of the transitions between bands is already over 1 at 0.3 eV, the lowest energy that is looked at, so no onset is given. A clear window, in which it stays under 1 just above the plasmon, is looked for only where the plasmon lies under 5 eV.", "At 633 nm, by axis, ε is −4.7 + 12i across c and 8.9 + 15i along c. Depending on the polarisation, it reflects 55% across c and 44% along c, a contrast of 11 points.", "Between 0.5 and 5 eV, a small sphere of it in water absorbs with its most prominent peak at 2.76 eV, where its cross-section for each volume is 30 μm² per μm³ and ε is 0.66 + 6.4i for the polarisation that absorbs most. By 5 eV that cross-section has risen further, to 51. The sphere's plasmon needs ε₁ near −3.5 and a small ε₂.", "From 0.92 eV to 2.63 eV, ε₁ is negative for one polarisation and positive for another, and that is the widest of several such stretches. But to count as hyperbolic it has to be larger in size than ε₂ in both, and no such range is 0.05 eV wide. Within that stretch it comes nearest at 1.03 eV, where ε is −12 + 19i across c and 5.6 + 8.4i along c.", "The remaining notes are on the crystal's structure and ground state.", "The magnetic order is undecided, since the lowest states are too close to rank with confidence. DFT often gives a metal weak moments that the real one lacks, so this one's may not be real."]}, "run_times": {"this_property": ["r²SCAN single point with independent-particle optics (12 atoms, 450 k-points, 144 bands, k·p interpolation between the k-points, spin-polarised): 85 s on 16 vCPUs (Intel Xeon)."]}}